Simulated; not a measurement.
{"formula": "Ba5SrAs4", "space_group": "Immm", "property": "optical response and colour of a metal", "method": {"name": "r²SCAN+rVV10", "program": "dft", "known_error": "In our tests on 21 metals, its reflectance near 633 nm missed the measured one by 4 percentage points in the median, but by 19 to 28 in copper, TiN and AuAl₂, and in an earlier test by 38 in VN."}, "notes": ["The spectrum is that of independent particles, without local fields or spin–orbit coupling. The free electrons' damping isn't calculated, but taken as 0.1 eV. The transitions between bands are smeared by 0.1 eV, and their lifetimes, which would smooth peaks and dips, are left out.", "A reflectance is a flat surface's at normal incidence, and the colour is that of its mirror reflection in daylight. They and ε are means over polarisations. The film is free-standing and has that mean ε, and the sunlight is AM1.5G. The sphere is far smaller than the wavelength, and a value for a range is a mean over photon energy."], "caution": "Some of these results are doubtful; see the notes after them.", "structure": {"cell": {"a": 4.786, "b": 8.962, "c": 19.07}, "sites": [["Ba", "2a", 0, 0, 0], ["Ba", "8l", 0, 0.2269, 0.3344], ["Sr", "2d", 0.5, 0, 0.5], ["As", "4h", 0, 0.2466, 0.5], ["As", "4j", 0.5, 0, 0.2893]], "relaxed_in": "r²SCAN+rVV10", "starting_structure": "a calculated one from the Alexandria database"}, "values": {"unscreened_plasma_energy_of_free_electrons_eV": null, "polarisation_of_plasmon_and_onset": "none, as they are those of the mean ε", "lowest_plasmon_eV": null, "interband_onset_eV": 0.99, "reflectance_percent": {"450 nm": 35, "550 nm": 34, "633 nm": 31, "650 nm": 31}, "permittivity_at_633_nm": {"ε1": 10, "ε2": 4.7}, "interband_ε2": {"0.5 eV": 0.67, "0.75 eV": 0.61, "1 eV": 1.0, "1.25 eV": 1.3, "1.5 eV": 2.0, "2 eV": 4.8, "3 eV": 7.9, "5 eV": 5.4}, "colour_CIELAB": {"L*": 64, "a*": -2, "b*": -2, "C*": 3}, "sunlight_absorbed_by_an_opaque_piece_percent": 70, "daylight_through_a_10_nm_film_percent": 47, "width_of_hyperbolic_range_eV": 0.0, "absorption_of_a_small_sphere_in_water_um2_per_um3": {"400 to 700 nm": 11, "700 to 1350 nm": 1.4}, "mean_interband_ε2_from_800_to_2500_nm": 1.1}, "ground_state": {"method": "r²SCAN+rVV10", "program": "dft", "energy_above_hull_meV_per_atom": 106, "magnetic_order": "none"}, "notes_on_the_results": {"notes": ["In this method it is a semimetal, whose few free carriers depend on how the Fermi level is smeared. Their plasma energy comes out about 0.3 eV (0.3 along a, 0.4 along b and 0.2 along c), which is too rough to count as a value, and the plasmon gets none either.", "Up to 8 eV, the mean ε₂ of the transitions between bands has a local peak of 10 at 2.6 eV. It first reaches 1 at 0.99 eV.", "At 633 nm, depending on the polarisation, it reflects 31% along a, 30% along b and 32% along c, a contrast of 2 points.", "The absorption of a small sphere of it in water has no strong, clear peak between 0.5 and 5 eV, but rises to 57 μm² per μm³ by 5 eV. The sphere's plasmon needs ε₁ near −3.5 and a small ε₂.", "From 4.12 eV to 4.67 eV, ε₁ is negative for one polarisation and positive for another, and that is the widest of several such stretches. But to count as hyperbolic it has to be larger in size than ε₂ in both, and no such range is 0.05 eV wide. Within that stretch it comes nearest at 4.32 eV, where ε is 2.7 + 5.6i along a, 4.0 + 5.6i along b and −1.3 + 5.9i along c.", "The remaining notes are on the crystal's structure and ground state.", "The ground state's bands, in r²SCAN+rVV10, touch or overlap only slightly, and that functional can close a real gap."]}, "run_times": {"this_property": ["r²SCAN+rVV10 single point with independent-particle optics (10 atoms, 135 k-points, 137 empty bands, k·p interpolation between the k-points): 88 min on 4 vCPUs (AMD EPYC)."]}}